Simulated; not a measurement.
{"formula": "Cr2NiRh2", "space_group": "C2/m", "property": "magnetocrystalline anisotropy and orbital moments", "method": {"name": "r²SCAN with spin–orbit coupling, in the projected form, by second variation, summed by tetrahedra", "program": "dft", "known_error": "On 20 ferromagnetic metals in our tests, given their measured structures and orders, it had the measured easy direction for 16 and the anisotropy constant within a factor of two for 10, but another order can reverse its sign. r²SCAN has no unique form for spins that can tilt. On 60 random magnets with small cells, in the DFT code but with smearing, older PAW data and coarser k-meshes, the spin–orbit part in its multicollinear form, which we trust less, differed from the projected form's by a median of 21%, and had the other sign for 6. In the projected form, second variation came within 10% of self-consistent runs for 56 of the 58 of those that had both."}, "notes": ["The anisotropy is for 0 K, and includes the dipolar energy. We haven't tested the orbital moments against measurements.", "The remaining notes are on the crystal's structure and ground state.", "r²SCAN puts the magnetic metals Cr, Fe and Co too low in energy beside many of their compounds, so one that has been made can seem unstable, most of all where that element is among its competing phases.", "r²SCAN can give a metal moments that are too large, or that the real one lacks, and can choose the wrong order.", "r²SCAN's large moments on Cr made several metals' volumes over 5% too large in our tests."], "values": {"anisotropy_constant_MJ_per_m3": 0.5, "anisotropy_energy_meV_per_magnetic_atom": 0.1, "easy_axis": "[0.83 0 1]", "hard_axis": "[−0.28 0 1]", "direction_is_clear_of_the_k_point_error": true, "orbital_moments_μB": {"spins along [0.83 0 1]": {"Cr": 0.004, "Rh": 0.011}, "spins along b": {"Cr": 0.009, "Rh": 0.002}}}, "structure": {"cell": {"a": 8.262, "b": 3.73, "c": 5.873, "beta": 134.45}, "sites": [["Cr", "4i", 0.2059, 0, 0.612], ["Ni", "2a", 0, 0, 0], ["Rh", "4i", 0.4061, 0, 0.2003]], "relaxed_in": "r²SCAN", "starting_structure": "a calculated one from the Alexandria database"}, "ground_state": {"method": "r²SCAN", "program": "dft", "energy_above_hull_meV_per_atom": 87, "magnetic_order": "antiferromagnetic"}, "notes_on_the_results": {"notes": ["In the calculated order, spins are opposed in all of the Cr–Cr pairs at 2.66 Å and in all at 3.66 Å. The real crystal's pattern can be another.", "Spin–orbit coupling is added to the collinear state by second variation. In r²SCAN the spin moments within atomic spheres are Cr ±2.67, Rh ±0.03 μB.", "The easiest direction is [0.83 0 1]. Spins along b cost 0.100 meV per magnetic atom more, and along [−0.28 0 1], the hardest, 0.150. The barrier between the first two is K = 0.50 MJ/m³, to within about 0.04 from the k-points and how they are summed.", "In meV per magnetic atom, the energy along b less that along [0.83 0 1] is made of +0.102 from spin–orbit coupling in second variation with smearing, +0.005 from removing the smearing and −0.006 from the dipolar fields between the atoms (without a sample's shape). Half the change in each element's spin–orbit energy is Cr +0.010, Ni +0.077, Rh +0.017. That splits what two elements cause together equally between them, and would add up to the first part if second order were exact.", "Orbital moments are means over a site's atoms, projected on orthogonalised (Löwdin) atomic orbitals, in second variation, and positive where parallel to the atom's spin.", "The dipolar part is summed over the spin density of the run without spin–orbit coupling. It leaves out each atom's field on itself, taking an atom to be all the points that lie nearest to it.", "In its projected form, r²SCAN sees the spin density only along the direction that is being tested, so a tilt of the spins away from that direction has no exchange field.", "The finest k-mesh has 23,328 points. The directions' energies are summed on it by tetrahedra, which have no smearing but converge more slowly with the k-mesh. The density, the spin and orbital moments and the elements' shares have a Gaussian smearing of 0.1 eV. The PAW data and the cutoff, of 528 eV, are the defaults of the DFT code."]}, "run_times": {"this_property": ["r²SCAN single point (5 atoms, 864 k-points, spin-polarised): 28 s on 8 vCPUs (Intel Xeon).", "NumPy and SciPy, dipolar sum over the spin density: 2 s on 8 vCPUs (Intel Xeon).", "r²SCAN single point with force-theorem magnetic anisotropy, continued from the converged state, 2 runs (5 atoms, 864 k-points, spin-polarised): 4.8 min (6,912-point k-mesh for the non-self-consistent bands) and 14 min (23,328-point k-mesh for the non-self-consistent bands) on 8 vCPUs (Intel Xeon).", "Together these used 2.5 vCPU-hours."]}}